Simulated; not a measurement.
{"formula": "BaSrHgAs2", "space_group": "Cmc2_1", "property": "refractive index and optical absorption", "method": {"name": "r²SCAN+rVV10 by independent particles, moved to HSE06's gap, without excitons, local fields, phonons or spin–orbit coupling", "program": "dft", "known_error": "In our tests on 54 crystals with direct gaps over 1.2 eV, it missed the refractive index measured below the gap by 3% on average, while Abbe numbers were about a quarter too high, and absorption near the edge was often only half the measured."}, "notes": ["If p, d or f levels of Hg form a band edge, spin–orbit coupling mixes them, which can brighten a weak or forbidden transition, though not one that parity forbids, and can shrink the spread between polarisations."], "caution": "Some of these results are doubtful; see the notes after them.", "values": {"refractive_index_at_long_wavelengths": 3.31, "electronic_permittivity": 11.0, "refractive_index_at_589_nm": 3.82, "refractive_index_at_589_nm_by_polarisation": {"along a": 4.06, "along b": 3.7, "along c": 3.71}, "birefringence_at_long_wavelengths": 0.157, "birefringence_at_589_nm": 0.355, "abbe_number": null, "onset_of_direct_absorption_at_1_per_μm_eV": 0.94, "onset_above_band_gap_eV": 0.23, "onset_of_direct_absorption_at_10_per_μm_eV": 1.82, "direct_absorption_at_589_nm_per_μm": 14, "efficiency_of_an_ideal_solar_cell_0.5_μm_thick_by_direct_absorption_percent": 20.5}, "structure": {"cell": {"a": 4.526, "b": 17.582, "c": 7.513}, "sites": [["Ba", "4a", 0, 0.2019, 0], ["Sr", "4a", 0, 0.0282, 0.3305], ["Hg", "4a", 0, 0.4045, 0.1702], ["As", "4a", 0, 0.1694, 0.568], ["As", "4a", 0, 0.4391, 0.5412]], "relaxed_in": "r²SCAN+rVV10", "starting_structure": "a guess, made by putting other elements into another crystal's structure, and relaxing or resizing it with learned potentials"}, "ground_state": {"method": "r²SCAN+rVV10", "program": "dft", "energy_above_hull_meV_per_atom": 0, "magnetic_order": "none"}, "notes_on_the_results": {"notes": ["Every transition is moved up by 0.28 eV, which makes the least direct gap 0.71 eV, as in HSE06. That is also its band gap.", "The transition across r²SCAN+rVV10's least direct gap, at Γ, is weak: its Kane energy 2|p|²/m is 0.87 eV, as a mean over polarisations (2.6 along a, 0.00 along b and 0.00 along c). The first transition at that point whose mean Kane energy is 1 eV or more lies 0.18 eV higher.", "Some polarisation reaches 1 per μm at 0.78 eV, and at 1.02 eV all of them do, a spread of 0.24 eV. By axis, it is first reached at 0.78 eV along a, 1.02 eV along b and 0.91 eV along c.", "Up to 8 eV, the mean ε₂, smoothed by 0.1 eV, has a peak of 16 at 3.0 eV.", "Light of 589 nm lies above the direct gap, so the index there is the real part of a complex one, which we haven't tested and which can change fast with the wavelength. The mean index rises by 0.4077 from 656 to 486 nm, for an Abbe number of 6.9, which doesn't count, since the crystal absorbs at or near those wavelengths.", "Sunlight (AM1.5G) offers 60.1 mA/cm² above the band gap of 0.71 eV, of which a film 500 nm thick on a mirror, with no reflection at its front, absorbs 51.8. With only the radiative loss of a perfect absorber with that gap, a film's efficiency would be 20.5%.", "The onsets share the error of HSE06's gap. In our tests on 27 semiconductors to which it gave under 1 eV, HSE06 missed the measured gap by 0.2 eV on average.", "The remaining notes are on the crystal's structure and ground state.", "In r²SCAN+rVV10, a gap as narrow as this crystal's is often half the real one, or less."]}, "run_times": {"this_property": ["HSE06 single point with band energies (10 atoms, 48 k-points, bands at 1 k-point): 37 s on 16 vCPUs (Intel Xeon).", "r²SCAN+rVV10 single point with independent-particle optics (10 atoms, 144 k-points, 143 bands, k·p interpolation between the k-points): 1.8 min on 4 vCPUs (AMD EPYC).", "r²SCAN+rVV10 single point with independent-particle optics (10 atoms, 144 k-points, 1 k-point for the optics, 34 empty bands): 58 s on 4 vCPUs (AMD EPYC).", "Together these used 21 vCPU-minutes."]}}